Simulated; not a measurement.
{"formula": "Ag3TcCl8", "space_group": "C222", "property": "band gap", "method": {"name": "HSE06, without phonons or spin–orbit coupling", "program": "dft", "known_error": "In our tests HSE06 left no gap in two magnets that are measured to have one of about 1 eV or more."}, "notes": ["The calculation keeps the crystal's symmetry, so it could miss a gap that needs orbitals or charges to order, or atoms to pair.", "Spin–orbit coupling, which is left out, can open a gap in a partly filled 4d or 5d shell.", "The remaining notes are on the crystal's structure and ground state.", "Without a U, r²SCAN+rVV10 can turn an insulating oxide or halide with moments into a metal.", "r²SCAN+rVV10 can give a metal moments that are too large, or that the real one lacks, and can choose the wrong order."], "caution": "The crystal's structure or ground state is in some doubt; see the notes after the results.", "values": {"band_gap_eV": 0.0}, "structure": {"cell": {"a": 6.973, "b": 10.848, "c": 7.713}, "sites": [["Ag", "2a", 0, 0, 0], ["Ag", "4k", 0.25, 0.25, 0.762], ["Tc", "2d", 0, 0, 0.5], ["Cl", "4g", 0, 0.2312, 0], ["Cl", "4h", 0, 0.2197, 0.5], ["Cl", "8l", 0.242, -0.0034, 0.7126]], "relaxed_in": "r²SCAN+rVV10", "starting_structure": "a calculated one from the Alexandria database"}, "ground_state": {"method": "r²SCAN+rVV10", "program": "dft", "energy_above_hull_meV_per_atom": 22, "band_gap_eV": 0.0, "magnetic_order": "ferromagnetic", "kind_of_order_is_decided_in_this_method": false}, "notes_on_the_results": {"notes": ["It isn't counted as a half-metal in HSE06: the minority spin has a gap of 1.49 eV, but the Fermi level lies at or beyond its lower edge.", "The remaining notes are on the crystal's structure and ground state.", "The magnetic order is undecided, since the lowest states are too close to rank with confidence."]}, "run_times": {"this_property": ["HSE06 single point with band energies (12 atoms, 64 k-points, bands at 3 k-points, spin-polarised): 2.7 min on 16 vCPUs (Intel Xeon).", "HSE06 single point with band energies (12 atoms, 64 k-points, bands at 3 k-points, spin-polarised): 89 s on 32 vCPUs (Intel Xeon).", "PBEsol+U single point, 6 runs (12 atoms, 16 k-points, spin-polarised): 14 to 20 s each on 4 vCPUs (Intel Xeon), summing to 1.9 min.", "PBEsol+U search for the lowest filling of the orbitals (12 atoms, 16 k-points, spin-polarised, light settings): 20 s on 4 vCPUs (Intel Xeon).", "Together these used 99 vCPU-minutes."]}}